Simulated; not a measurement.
{"formula": "Hf2ON2", "space_group": "P1", "property": "band gap under pressure", "method": {"name": "r²SCAN, from cells of slightly less and more volume with the shape and atoms relaxed, at 0 K", "program": "dft", "known_error": "In our tests of r²SCAN on nine mostly stiff crystals without moments, the gap's dE/d ln V was on average 1.0 eV from the measured one and its dE/dP 7 meV per GPa, though a soft crystal's error per GPa can be many times that."}, "notes": ["The slopes leave out spin–orbit coupling, which can change them.", "The remaining notes are on the crystal's structure and ground state.", "The gap in r²SCAN is typically 20 to 30% too narrow, by our tests."], "caution": "Some of these results are doubtful; see the notes after them.", "values": {"gap_slope_with_pressure_meV_per_GPa": -5.6, "gap_slope_with_log_volume_eV": 1.27, "least_direct_gap_slope_with_log_volume_eV": 0.84, "hydrostatic_bulk_modulus_GPa": 226}, "structure": {"cell": {"a": 8.682, "b": 8.698, "c": 8.708, "alpha": 109.31, "beta": 109.46, "gamma": 109.4}, "sites": [["Hf", "1a", 0, 0, 0], ["Hf", "1a", 0.0009, 0.4946, 0.5058], ["Hf", "1a", 0.0414, 0.2893, 0.8243], ["Hf", "1a", 0.2153, 0.2554, 0.547], ["Hf", "1a", 0.2511, 0.046, 0.7928], ["Hf", "1a", 0.2645, 0.5433, 0.2958], ["Hf", "1a", 0.2831, 0.8254, 0.0491], ["Hf", "1a", 0.4671, 0.7844, 0.7496], ["Hf", "1a", 0.4935, 0.0641, 0.5754], ["Hf", "1a", 0.5007, 0.5711, 0.0822], ["Hf", "1a", 0.5311, 0.2798, 0.3179], ["Hf", "1a", 0.7155, 0.7561, 0.5416], ["Hf", "1a", 0.7454, 0.0401, 0.3], ["Hf", "1a", 0.7558, 0.5509, 0.809], ["Hf", "1a", 0.7722, 0.3156, 0.0387], ["Hf", "1a", 0.9647, 0.7889, 0.2588], ["O", "1a", 0.0047, 0.2644, 0.066], ["O", "1a", 0.0236, 0.5842, 0.3046], ["O", "1a", 0.1999, 0.7597, 0.7573], ["O", "1a", 0.4829, 0.3134, 0.5556], ["O", "1a", 0.5203, 0.8018, 0.0179], ["O", "1a", 0.7843, 0.2989, 0.779], ["O", "1a", 0.8018, 0.5505, 0.5723], ["O", "1a", 0.987, 0.0521, 0.2545], ["N", "1a", 0.0209, 0.7668, 0.0309], ["N", "1a", 0.2155, 0.9907, 0.5145], ["N", "1a", 0.2372, 0.5702, 0.0535], ["N", "1a", 0.2582, 0.5014, 0.5278], ["N", "1a", 0.2843, 0.0831, 0.0632], ["N", "1a", 0.2979, 0.3109, 0.8235], ["N", "1a", 0.4799, 0.4922, 0.2841], ["N", "1a", 0.4878, 0.8088, 0.5165], ["N", "1a", 0.5107, 0.0244, 0.3263], ["N", "1a", 0.5233, 0.0683, 0.8374], ["N", "1a", 0.7037, 0.5202, 0.0173], ["N", "1a", 0.7121, 0.7712, 0.8035], ["N", "1a", 0.7422, 0.271, 0.2511], ["N", "1a", 0.7628, 0.8131, 0.3352], ["N", "1a", 0.9743, 0.2731, 0.5635], ["N", "1a", 0.9774, 0.0066, 0.7496]], "relaxed_in": "r²SCAN", "starting_structure": "a calculated one from the Materials Project"}, "ground_state": {"method": "r²SCAN", "program": "dft", "energy_above_hull_meV_per_atom": 0, "band_gap_eV": 2.35, "band_gap_with_spin_orbit_eV": 2.34, "magnetic_order": "none"}, "notes_on_the_results": {"notes": ["With 2% less and more volume (steps of 0.02 in ln V), and the shape and atoms relaxed, the pressure changes by +4.72 and −4.34 GPa, which is a bulk modulus of 226 GPa. Each 1% of volume changes a by 0.33%, b by 0.33% and c by 0.34%, and the angles too.", "The r²SCAN gap changes by −26 meV when squeezed and by +24 meV when stretched, so dE/d ln V is 1.27 eV and dE/dP is −5.6 meV per GPa.", "The least direct gap changes by −18 meV when squeezed and by +16 meV when stretched, so its dE/d ln V is 0.84 eV and its dE/dP is −3.7 meV per GPa.", "A slope of under 1 eV in the volume is within the method's error, so even its sign is unsure."]}, "run_times": {"this_property": ["r²SCAN relaxation in a fixed cell, 9 runs (40 atoms, 96 k-points): from 4.0 min (3 steps) to 6.7 min (5 steps) on 16 vCPUs (AMD EPYC), summing to 48 min.", "r²SCAN single point with band energies, 3 runs (40 atoms, 3×3×3 k-mesh, bands at 55 k-points): 65 to 86 s each on 16 vCPUs (AMD EPYC), summing to 3.7 min.", "Together these used 14 vCPU-hours."]}}